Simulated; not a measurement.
{"formula": "C6H16Cl2GeP2", "space_group": "C2/c", "property": "Bader charges", "method": {"name": "r²SCAN+rVV10, with Bader's analysis of the density", "program": "our DFT code", "known_error": "In our tests on over 100 crystals, our DFT code's and VASP's mean charges of an element differed by 0.01 e in the median, and by about 0.3 e at most, in perchlorates, where our DFT code's match a calculation with all the electrons."}, "notes": ["Sites are numbered by element in the order of the structure's list, and are given only where an element's atoms differ by 0.05 e or more.", "A Bader charge is not an oxidation state: in a salt it's usually smaller, and in an alloy it also counts how the atoms share the space.", "Our own script averages the atoms' charges, and gives any maximum of the density on a bond between two like atoms of a non-metal or metalloid to those atoms.", "The remaining notes are on the crystal's structure and ground state.", "In a crystal of molecules, the gap in r²SCAN+rVV10 was typically 35 to 45% narrower than by G₀W₀ in our tests."], "values": {"mean_charges_e": {"Ge": 0.74, "C": -0.69, "P": 1.8, "H": 0.08, "Cl": -0.72}, "charges_of_unlike_sites_e": {"C1": -0.73, "C2": -0.62, "C3": -0.73}, "mean_basin_volumes_Å3": {"Ge": 23.6, "C": 11.9, "P": 11.2, "H": 6.2, "Cl": 32.8}}, "structure": {"cell": {"a": 9.556, "b": 10.5, "c": 12.06, "beta": 111.23}, "sites": [["Ge", "4e", 0, 0.0139, 0.25], ["C", "8f", 0.0249, 0.2211, 0.0187], ["C", "8f", 0.0789, 0.3357, 0.2478], ["C", "8f", 0.1926, 0.3223, 0.7947], ["P", "8f", 0.109, 0.1902, 0.1759], ["H", "8f", 0.0402, 0.1381, 0.9699], ["H", "8f", 0.0818, 0.3039, 0.9994], ["H", "8f", 0.0941, 0.2418, 0.5055], ["H", "8f", 0.096, 0.4166, 0.1968], ["H", "8f", 0.1328, 0.344, 0.7011], ["H", "8f", 0.1644, 0.3403, 0.3375], ["H", "8f", 0.1536, 0.2318, 0.8179], ["H", "8f", 0.1755, 0.398, 0.8506], ["Cl", "8f", 0.2391, 0.0366, 0.4391]], "relaxed_in": "r²SCAN+rVV10", "starting_structure": "a measured one from the Crystallography Open Database"}, "ground_state": {"method": "r²SCAN+rVV10", "program": "our DFT code", "energy_above_hull_meV_per_atom": 22, "magnetic_order": "none"}, "run_times": {"this_property": ["Our DFT code, r²SCAN+rVV10 single point with Bader charges (54 atoms, 72 k-points): 22 s on 16 vCPUs (AMD EPYC)."]}}